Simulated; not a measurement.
{"formula": "BeSiP2", "space_group": "I-42d", "property": "point defect", "of": {"defect": "C on P's site"}, "method": {"name": "r²SCAN supercell at one k-point, searched from several starting structures in PBEsol, corrected for its size, and set against HSE06's band edges", "program": "VASP 6.6.1, with our DFT code for the band edges and the permittivity, and pydefect 0.10.1 for the correction", "known_error": "Twenty-four acceptors' levels were 0.26 eV from measured ones on average, and mostly too deep; formation energies were 0.5 eV off for Schottky and Frenkel pairs, nearly all in halides, and a like calculation of neutral oxygen vacancies was 0.8 eV off."}, "notes": ["Charges from +1 to −1 were calculated, in a supercell of 48 atoms whose images lie 9.6 Å apart. There, at one mean-value k-point, away from Γ, VASP relaxed ten defect structures with PBEsol, and then, with r²SCAN, the best at each charge that the defect held. A relaxation stops, often at its first step in the second functional, once it is predicted to gain under 4 meV more in the first or 8 meV in the second, and that gain is counted. One that runs out of steps may have up to 50 meV left. The size correction (after Kumagai and Oba) uses a static permittivity of 9.7 to 10.1 by axis.", "Only the nearest neighbours are listed, so longer bonds may be left out.", "The remaining notes are on the crystal's structure and ground state.", "The gap in r²SCAN is typically 20 to 30% too narrow, by our tests."], "caution": "Some of these results are doubtful; see the notes after them.", "values": {"host_band_gap_eV": 1.87, "stable_charges": [0, -1], "transition_levels": [{"charges": "0/-1", "above_valence_band_eV": 0.09, "below_conduction_band_eV": 1.78, "kind": "shallow acceptor"}], "formation_energy_with_fermi_level_at_valence_band_top_eV": {"0": 2.45, "-1": 2.54}, "formation_energy_with_fermi_level_in_mid_gap_eV": 1.6, "growth_for_these_energies": {"favours_the_defect": "most", "chemical_potentials_from_elements_at_0_K_eV": {"C": 0.0, "P": -0.39}, "in_equilibrium_with": ["elemental C", "solid Be₂C from the Materials Project", "solid SiC from the Materials Project"]}}, "structure": {"cell": {"a": 5.117, "c": 10.201}, "sites": [["Be", "4a", 0, 0, 0], ["Si", "4b", 0, 0, 0.5], ["P", "8d", 0.2367, 0.25, 0.125]], "relaxed_in": "r²SCAN", "starting_structure": "a calculated one from the Alexandria database"}, "ground_state": {"method": "r²SCAN", "program": "our DFT code", "energy_above_hull_meV_per_atom": 0, "magnetic_order": "none"}, "notes_on_the_results": {"notes": ["Aligned by the mean electrostatic potential, HSE06's valence-band top lies 0.33 eV below r²SCAN's, and its conduction-band bottom 0.07 eV above r²SCAN's, whose gap is 1.47 eV with the supercell's settings. Unless it is said below, a deep level stays put while those edges move, so its depth changes by that edge's shift.", "The level (0/−1) is shallow: no deeper state of its hole was found by a search that began in PBEsol, and a hydrogen-like model with a calculated band mass of 0.64 free-electron masses binds it by roughly 0.09 eV.", "At a charge of −1, it has 2 Be at 1.88 Å and 2 Si at 1.87 Å, where P had 2 Be at 2.17 Å and 2 Si at 2.25 Å.", "With the Fermi level at the valence-band top, the formation energy is 4.86 eV at a charge of +1. By these runs that charge is never stable, and in a larger cell the defect may not keep it."]}, "run_times": {"this_property": ["Our DFT code, r²SCAN single point (8 atoms, 75 k-points): 4 s on 4 vCPUs (Intel Xeon 6975P-C).", "Our DFT code, HSE06 single point with band energies (8 atoms, 147 k-points, bands at 2 k-points): 4.2 min on 16 vCPUs (Intel Xeon).", "Our DFT code, r²SCAN single point with band energies (8 atoms, 147 k-points, bands at 4 k-points): 6 s on 4 vCPUs (Intel Xeon).", "Our DFT code, r²SCAN DFPT Γ-point phonons, permittivity and Born charges with their ground state (8 atoms, 200 k-points, 600-point k-mesh for the density and further k-points of its own for the field's response): 17 s on 16 vCPUs (AMD EPYC).", "pydefect, finite-size charge corrections, 9 runs: 2 to 3 s each on 4 vCPUs (AMD EPYC), summing to 21 s.", "Its runs, timed or not, include those on the perfect crystal, and any on an element, but not those behind its hull of competing phases."]}}